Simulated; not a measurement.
{"formula": "DyBi2O4I", "space_group": "P4/mmm", "property": "point defect", "of": {"defect": "N on O's site"}, "method": {"name": "r²SCAN supercell at one k-point, searched from several starting structures in PBEsol, corrected for its size, and set against HSE06's band edges", "program": "VASP 6.6.1, with our DFT code for the band edges and the permittivity, and pydefect 0.10.1 for the correction", "known_error": "Twenty-four acceptors' levels were 0.26 eV from measured ones on average, and mostly too deep, and localised holes were up to 0.8 eV too deep; formation energies were 0.5 eV off for Schottky and Frenkel pairs, nearly all in halides, and a like calculation of neutral oxygen vacancies was 0.8 eV off."}, "notes": ["Charges from +3 to −1 were calculated, in a supercell of 64 atoms whose images lie 11.1 Å apart. There, at one mean-value k-point, away from Γ, VASP relaxed 17 defect structures with PBEsol, and then, with r²SCAN, the best at each charge that the defect held. A relaxation stops, often at its first step in the second functional, once it is predicted to gain under 4 meV more in the first or 8 meV in the second, and that gain is counted. One that runs out of steps may have up to 50 meV left. The size correction (after Kumagai and Oba) uses a static permittivity of 18 to 29 by axis.", "The competing phases have Dy only as trivalent, so a real phase with another valence could raise the defect's least cost.", "I₂, N₂ and O₂ are taken as no richer than at 1000 K and 1 bar, and all else is at 0 K.", "Each charge's spin was chosen at a k-point that splits degenerate levels, and in PBEsol unless another came close there, so a higher one may be the true one. Only the nearest neighbours are listed, so longer bonds may be left out.", "The remaining notes are on the crystal's structure and ground state.", "Dy is calculated as trivalent, with its 4f electrons held in the core, so their moment and levels are left out. Its PAW file is pslibrary's, regenerated with an added f projector that was set by agreement with VASP.", "The gap in r²SCAN is typically 20 to 30% too narrow, by our tests.", "With spin–orbit coupling a gap in r²SCAN is usually too narrow, so it needn't be nearer the real one than the gap without.", "The ground state's values with spin–orbit coupling are our DFT code's without it, plus the changes that VASP finds in r²SCAN, since our DFT code can't add it with our PAW files that hold 4f electrons in the core."], "caution": "Some of these results are doubtful; see the notes after them.", "values": {"host_band_gap_eV": 2.17, "stable_charges": null, "transition_levels": [{"charges": "+3/+2", "above_valence_band_eV": 0.4, "below_conduction_band_eV": 1.77}, {"charges": "+2/+1", "above_valence_band_eV": null, "below_conduction_band_eV": null}, {"charges": "+1/0", "above_valence_band_eV": null, "below_conduction_band_eV": null}, {"charges": "0/-1", "above_valence_band_eV": 0.92, "below_conduction_band_eV": 1.25, "kind": "hole localised at the defect"}], "formation_energy_with_fermi_level_at_valence_band_top_eV": {"+3": 1.87, "+2": 2.27, "+1": null, "0": 3.46, "-1": 4.38}, "formation_energy_with_fermi_level_in_mid_gap_eV": null, "growth_for_these_energies": {"favours_the_defect": "most", "chemical_potentials_from_elements_at_0_K_eV": {"N": -1.03, "O": -2.41}, "in_equilibrium_with": ["elemental Bi", "I₂ gas at 1000 K and 1 bar", "N₂ gas at 1000 K and 1 bar", "solid Dy₂O₃ from the Materials Project"]}, "unpaired_electrons": {"+3": 2, "+2": 1, "+1": 0, "0": 1, "-1": 0}, "capture_of_a_carrier": {"charge_before": 0, "captures": "electron", "zero_phonon_line_eV": 1.25, "relaxation_energy_eV": 0.86, "mean_phonon_energy_meV": 38, "huang_rhys_factor": 22.8, "classical_barrier_to_nonradiative_capture_eV": 0.04, "emission_peak_if_radiative_eV": null, "emission_width_at_300_K_eV": null}}, "structure": {"cell": {"a": 3.907, "c": 9.677}, "sites": [["Dy", "1a", 0, 0, 0], ["Bi", "2h", 0.5, 0.5, 0.2543], ["O", "4i", 0, 0.5, 0.1414], ["I", "1b", 0, 0, 0.5]], "relaxed_in": "r²SCAN", "starting_structure": "a measured one from the Crystallography Open Database"}, "ground_state": {"method": "r²SCAN", "program": "our DFT code", "energy_above_hull_meV_per_atom": 0, "magnetic_order_without_4f_moments": "none"}, "notes_on_the_results": {"notes": ["Aligned by the mean electrostatic potential, HSE06's valence-band top lies 0.35 eV below r²SCAN's, and its conduction-band bottom 0.10 eV above r²SCAN's, whose gap is 1.72 eV with the supercell's settings. These values leave out spin–orbit coupling, which narrows the ground state's gap by 0.36 eV. The 4f electrons of Dy are held in the core, so any band edge, level or trapping that they would bring is left out. Unless it is said below, a deep level stays put while those edges move, so its depth changes by that edge's shift.", "The charges' crossing (+2/−1) lies 0.70 eV above the valence-band top. At the level (0/−1) the hole is localised on a single N (one with 2 Bi and 2 Dy neighbours). Its energy is taken from the orbital that it empties, in the distorted cell with that orbital filled, since r²SCAN would spread it out, and moves with the valence-band top from r²SCAN to HSE06.", "At a charge of −1, it has 2 Bi at 2.16 Å and 2 Dy at 2.35 Å, where O had 2 Bi at 2.24 Å and 2 Dy at 2.39 Å. At a charge of +2, with one unpaired electron and 57% of the atoms' spin on one N, it has 1 O at 1.36 Å and 2 Bi at 2.30 Å, where O had 2 Bi at 2.24 Å and 2 Dy at 2.39 Å (of which 2 Dy are now 2.69 Å away), and one O atom has moved 1.5 Å towards the defect's site. At a charge of +3, with two unpaired electrons and 78% of the atoms' spin on one N and one O, it has 1 O at 1.29 Å, where O had 2 Bi at 2.24 Å and 2 Dy at 2.39 Å (of which 2 Dy are now 2.68 Å away and 2 Bi are now 2.48 Å away), and one O atom has moved 1.5 Å towards the defect's site. At a charge of 0 the defect has the localised hole. 57% of its orbital is on one N, with 16% in all on two Dy nearby. The N's 2 bonds to Bi, of 2.16 Å, lengthen by 0.07 Å, and its 2 bonds to Dy, of 2.35 Å, lengthen by 0.15 Å.", "At a charge of +1 it or the atoms near it can rearrange, but the best such structure that was found misses being stable by 0.17 eV where it comes nearest: it has 1 O at 1.51 Å, 2 Bi at 2.31 Å and 2 Dy at 2.40 Å, where O had 2 Bi at 2.24 Å and 2 Dy at 2.39 Å, and lies 0.4 Å off the site, and one O atom has moved 0.9 Å towards the defect's site.", "At a charge of 0 the defect can capture an electron from the conduction-band bottom, which frees 1.25 eV. The atoms then move, by 3.4 amu^½ Å in mass-weighted distance, and give 0.86 eV to phonons, so the emission peaks at 0.39 eV. Of that relaxation, 0.25 eV is the correction for the cell's size, mostly for the ions' polarisation beyond it. The motion and its forces are only those within the cell. By the forces that set off that motion, the phonons' mean energy is 38 meV, and so the Huang–Rhys factor is 23. That makes the band 0.42 eV wide at half its height in the cold, and 0.54 eV at 300 K. The two states' parabolas cross 0.04 eV up, which is the classical barrier to capture without light. Any error in HSE06's gap passes into these energies. Stiff modes rule the phonons' mean energy, so the Huang–Rhys factor is a lower bound. By these energies so much of what the capture frees goes to phonons that it would hardly give light, so its peak and width are only for information. In our tests in GaN, this method's emission peaks were 0.15 to 0.9 eV too low.", "The closed shell at a charge of +1 came out unstable beside a stable open one, from whose structure it wasn't started. So a lower form or spin of it may have been missed, and its energy and levels aren't settled. That charge may be the lowest in mid-gap, so the energy there isn't settled.", "These numbers aren't settled, and are only for information. The charges that came out stable are +3, +2, 0 and −1. With the Fermi level at the valence-band top, the formation energy came out at 3.03 eV at a charge of +1. Counted from the valence-band top, the runs put the level (+2/0) at 0.59 eV. In mid-gap the formation energy came out at 3.29 eV.", "The remaining notes are on the crystal's structure and ground state.", "The ground state's band edges weren't searched for again with spin–orbit coupling, so its gap with that may be too wide."]}, "run_times": {"this_property": ["Our DFT code, r²SCAN single point, 2 runs (8 atoms): 6 s (64 k-points) and 8 s (256 k-points) on 4 vCPUs (AMD EPYC).", "Our DFT code, HSE06 single point with band energies (8 atoms, 64 k-points, bands at 1 k-point): 21 s on 16 vCPUs (AMD EPYC).", "Our DFT code, r²SCAN single point with band energies (8 atoms, 128 k-points, bands at 4 k-points): 7 s on 4 vCPUs (AMD EPYC).", "Our DFT code, r²SCAN DFPT Γ-point phonons, permittivity and Born charges with their ground state (8 atoms, 100 k-points, 400-point k-mesh for the field's response in a reduced basis, 864-point k-mesh for the sum of the electric susceptibility): 1.9 min on 16 vCPUs (AMD EPYC).", "pydefect, finite-size charge corrections, 25 runs: 2 to 4 s each on 4 vCPUs, summing to 61 s.", "Its runs, timed or not, include those on the perfect crystal, and any on an element, but not those behind its hull of competing phases."]}}